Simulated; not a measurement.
{"formula": "Pt3AuBi8", "space_group": "R-3", "property": "electric field gradients and quadrupole couplings", "method": {"name": "r²SCAN+rVV10", "program": "dft", "known_error": "These runs use's own PAW data, which differ from the ground state's."}, "notes": ["Spin–orbit coupling is left out, which can move the gradients at and beside Pt, Au and Bi. In our tests it moved some heavy elements' by next to nothing, and Bi's in Bi₂Se₃ by over half.", "We haven't compared a gradient at Pt with measurement, so the known error doesn't cover it."], "caution": "Some of these results are doubtful; see the notes after them.", "structure": {"cell": {"a": 9.603, "c": 11.746}, "sites": [["Pt", "9d", 0.5, 0, 0.5], ["Au", "3b", 0, 0, 0.5], ["Bi", "6c", 0, 0, 0.1291], ["Bi", "18f", 0.0058, 0.259, 0.6259]], "relaxed_in": "r²SCAN+rVV10", "starting_structure": "a calculated one, made by putting other elements into a structure from the Materials Project or the Crystallography Open Database and relaxing it with the learned potential PET-OMat"}, "values": {"sites": {"Pt": {"Vzz_1e21_V_per_m2": -2.74, "asymmetry": 0.62}, "Au": {"Vzz_1e21_V_per_m2": 0.79, "asymmetry": 0.0, "isotope": "197Au", "quadrupole_coupling_size_MHz": 10.5, "highest_NQR_line_MHz": 5.23}, "Bi1": {"Vzz_1e21_V_per_m2": 6.55, "asymmetry": 0.0, "Vzz_axis": "along c (towards a neighbouring Bi)", "isotope": "209Bi", "quadrupole_coupling_size_MHz": 66.8, "highest_NQR_line_MHz": 11.1}, "Bi2": {"Vzz_1e21_V_per_m2": -13.5, "asymmetry": 0.81, "Vzz_axis": "at 28° to its shortest bond (to Pt)", "isotope": "209Bi", "quadrupole_coupling_size_MHz": 138, "highest_NQR_line_MHz": 21.7}}}, "ground_state": {"method": "r²SCAN+rVV10", "program": "dft", "energy_above_hull_meV_per_atom": 7, "magnetic_order": "none"}, "notes_on_the_results": {"notes": ["The gradients are for atoms at rest. Vzz is the tensor's principal value of largest size. A coupling is the size of eQVzz/h, for the isotope's tabulated quadrupole moment Q (Stone, IAEA, INDC(NDS)-0833, 2021, and for Bi arXiv:2503.19488). A site's number counts its element's sites in the structure's order.", "At Bi1, a coarser mesh of k-points changes the gradient by 6%.", "By Löwdin's projections in the DFT code, Bi1's p orbital along the axis of Vzz holds 0.99 electrons, and the two across it 1.08 each on average; Bi2's p orbital along the axis of Vzz holds 1.10 electrons, and the two across it 1.04 each on average. These counts move charge from anions to cations, so they compare only between sites with like neighbours, and to about 0.03 electron. In our tests an imbalance of under 0.2 electron followed the gradient poorly.", "The gradient at Pt is what is left of large parts that cancel.", "The gradient at Au is less sure than the known error says. Those of linear gold(I) were 11 to 38% too small, and those of square-planar gold(III) up to 1.9 mm/s off, most of all where the measured one is near zero.", "At Pt and Au, a coarser mesh of k-points may change the gradient by up to a quarter, or by 0.04 × 10²¹ V/m² where it is small.", "Where the asymmetry is near 1, Vzz's sign and axis say little."]}, "run_times": {"this_property": ["r²SCAN+rVV10 single point with electric field gradients (12 atoms, 648 k-points): 93 s on 4 vCPUs (Intel Xeon).", "r²SCAN+rVV10 single point with electric field gradients on a coarser k-mesh as a check (12 atoms, 275 k-points): 43 s on 4 vCPUs (Intel Xeon).", "r²SCAN+rVV10 single point (12 atoms, 275 k-points): 21 s on 16 vCPUs (AMD EPYC).", "Together these used 15 vCPU-minutes."]}}